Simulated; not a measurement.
{"formula": "Na6TlBr8", "space_group": "Fm-3m", "property": "magnetic ground state among collinear orders", "method": {"name": "r²SCAN+rVV10", "program": "dft", "known_error": "On oxides and halides that come out as metals without a U in our tests, it told rightly whether a magnet has a net moment or is an antiferromagnet in 25 of 44, and gave moments to 32 of 38 that have no magnetic order. Its competing phases and elements may have used any of our builds. Put on one zero, their energies agreed within 0.13 meV per atom in nine of ten, but about one magnetic run in fifty ended in another state."}, "notes": ["The moments are spins alone, and a site's is that within a sphere whose radius is about 0.4 of its atom's shortest bond.", "A label such as Br2 counts that element's sites, in the structure's order.", "The values with spin–orbit coupling rest on a further run, with no atom moved and the spins started along c. All the others leave it out.", "Without a U, r²SCAN+rVV10 can turn an insulating oxide or halide with moments into a metal.", "r²SCAN+rVV10 can give a metal moments that are too large, or that the real one lacks, and can choose the wrong order."], "caution": "Some of these results are doubtful; see the notes after them.", "values": {"magnetic_order": "antiferromagnetic", "kind_of_order_is_decided_in_this_method": true, "net_moment_μB_per_formula_unit": 0.0, "site_moments_μB": {"Tl": [0.22, -0.22], "Br2": [0.07, -0.07]}, "with_spin_orbit": {"sizes_of_spin_moments_μB": {"Tl": 0.22}}, "without_it_on_the_same_k_points": {"sizes_of_spin_moments_μB": {"Tl": 0.22}}, "list_of_orders": [{"order": "the ground state's order (spins opposed in 2/3 of the Tl–Tl pairs at 8.35 Å)", "energy_meV_per_magnetic_atom": -12.2}, {"order": "spins opposed in half of the Tl–Tl pairs at 8.35 Å", "energy_meV_per_magnetic_atom": -6.3}, {"order": "parallel spins", "energy_meV_per_magnetic_atom": 0}, {"order": "no moments", "energy_meV_per_magnetic_atom": 8.6}]}, "structure": {"cell": {"a": 11.81}, "sites": [["Na", "24d", 0, 0.25, 0.25], ["Tl", "4a", 0, 0, 0], ["Br", "8c", 0.25, 0.25, 0.25], ["Br", "24e", 0.2522, 0, 0]], "relaxed_in": "r²SCAN+rVV10", "starting_structure": "a calculated one from the Alexandria database"}, "ground_state": {"method": "r²SCAN+rVV10", "program": "dft", "energy_above_hull_meV_per_atom": 32}, "notes_on_the_results": {"notes": ["By their coarse meshes of k-points, the list's energies can be several meV off.", "Spins are opposed in 2/3 of the Tl–Tl pairs at 8.35 Å and in none at 11.81 Å. The spins form alternating (100) layers, 5.9 Å apart.", "This is the lowest state found from four collinear starts. The list's distances and energies, per Tl, are from rougher runs with fewer k-points, on the structure relaxed from parallel spins. With the full k-points, and relaxed only where that promised a gain, this state lies 12.5 meV per Tl below parallel spins. Relaxing this order promised next to no gain, so its structure is the one to which the parallel start relaxed.", "By the formula's charges, its Tl has a partly filled s shell, so in the real crystal those ions may split into two valences, and have no moments. In our tests the lowest forms of BaBiO₃, SrBiO₃ and BiO₂ had two Bi sites and no moments."]}}